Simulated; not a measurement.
{"formula": "Mg(NO3)2·2H2O", "space_group": "P2_1/c", "property": "Bader charges", "method": {"name": "r²SCAN+rVV10, with Bader's analysis of the density", "program": "our DFT code", "known_error": "In our tests on over 100 crystals, our DFT code's and VASP's mean charges of an element differed by 0.01 e in the median, and by about 0.3 e at most, in perchlorates, where our DFT code's match a calculation with all the electrons."}, "notes": ["Sites are numbered by element in the order of the structure's list, and are given only where an element's atoms differ by 0.05 e or more.", "A Bader charge is not an oxidation state: in a salt it's usually smaller, and in an alloy it also counts how the atoms share the space.", "Our own script averages the atoms' charges, and gives any maximum of the density on a bond between two like atoms of a non-metal or metalloid to those atoms.", "The remaining notes are on the crystal's structure and ground state.", "The gap in r²SCAN+rVV10 is typically 20 to 30% too narrow, by our tests."], "structure": {"cell": {"a": 5.682, "b": 5.862, "c": 8.504, "beta": 91.21}, "sites": [["Mg", "2a", 0, 0, 0], ["N", "4e", 0.2508, 0.1543, 0.3025], ["H", "4e", 0.3261, 0.7003, 0.0971], ["H", "4e", 0.3963, 0.7009, 0.4384], ["O", "4e", 0.0605, 0.1144, 0.2311], ["O", "4e", 0.2592, 0.7409, 0.4988], ["O", "4e", 0.2481, 0.2314, 0.9275], ["O", "4e", 0.4413, 0.0825, 0.2537]], "relaxed_in": "r²SCAN+rVV10", "starting_structure": "a calculated one from the Materials Project"}, "values": {"mean_charges_e": {"Mg": 1.78, "N": 0.93, "H": 0.63, "O": -0.77}, "charges_of_unlike_sites_e": {"O1": -0.62, "O2": -1.27, "O3": -0.65, "O4": -0.55}, "mean_basin_volumes_Å3": {"Mg": 4.7, "N": 5.5, "H": 1.9, "O": 14.8}}, "ground_state": {"method": "r²SCAN+rVV10", "program": "our DFT code", "energy_above_hull_meV_per_atom": 0, "magnetic_order": "none"}, "run_times": {"this_property": ["Our DFT code, r²SCAN+rVV10 single point with Bader charges (30 atoms, 150 k-points): 13 s on 16 vCPUs (AMD EPYC)."]}}